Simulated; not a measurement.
{"formula": "Na8UO6", "space_group": "R-3", "property": "lattice thermal conductivity", "of": {"temperature_K": 600}, "method": {"name": "the phonons' Boltzmann equation with three-phonon, four-phonon and isotope scattering but none by electrons, and wave-like tunnelling between branches, on forces from r²SCAN+rVV10", "program": "The DFT code, phono3py 4.13 and FourPhonon 1.3, with our own scripts for the force constants", "known_error": "In our test on six metals, against the lattice's part in published calculations that have the electrons' scattering, three came within 15% and three were about 2 to 4 times too high, and four carbides and nitrides that we checked for their high values were 4 to 9 times too high."}, "notes": ["The crystal is taken as perfectly ordered, and any mixing of its elements on one kind of site, as in a solid solution, would usually lower the conductivity, and greatly if their masses differ widely.", "The conductivity is a mean over directions, for the perfect lattice as it is at 0 K, whether or not that survives to this temperature.", "The force constants were fitted to the forces in 92 randomly displaced supercells, without the long-range forces of Born charges, which need a gap.", "Across weak bonds the value is the least sure: in three layered crystals, other random supercells moved it by 11 to 24%, and the ratio of the best direction to the worst by up to 37%.", "The strongest bonds set the cubic forces' share, which says little of a loosely held atom.", "The carriers' medians are weighted by the heat that each mode carries, and that of the free path needn't be the product of the other two. These medians follow whichever modes still carry the heat, so more scattering can raise them.", "The carriers' speed along a direction is only its part that way, and the figures that name no direction are of the mean.", "Branches are counted from the lowest at each wavevector.", "The phonons' mesh has 441 wavevectors, and a listed mode's share of the heat is that of all its equivalent wavevectors together. The modes nearest Γ also stand for the longer waves that the mesh misses, so their shares, and those of the lowest frequencies, depend on the mesh.", "Tunnelling between branches is in the conductivity, and is left out of the shares of the heat and of the medians.", "An element's sites are numbered in the order in which the structure lists them.", "The heat capacity and the diffusivity too are the vibrations' alone.", "The supercells' electrons are smeared by 0.2 eV, which weakens any anomaly that comes from the Fermi surface.", "Wavevectors q are in the reciprocal axes of the conventional cell.", "The vibrations are calculated without spin–orbit coupling, which can shift them with such heavy atoms."], "caution": "Some of these results are doubtful; see the notes after them.", "structure": {"cell": {"a": 5.821, "c": 26.038}, "sites": [["Na", "6c", 0, 0, 0.3332], ["Na", "18f", 0.0017, 0.3585, 0.0963], ["U", "3a", 0, 0, 0], ["O", "18f", 0.0009, 0.2944, 0.9526]], "relaxed_in": "r²SCAN+rVV10", "starting_structure": "a calculated one from the Alexandria database"}, "values": {"conductivity_W_per_m_K": 2.1, "conductivity_by_axis_W_per_m_K": {"a": 2.6, "b": 2.6, "c": 1.1}, "isotopically_pure_conductivity_W_per_m_K": 2.1, "conductivity_in_100_nm_grains_W_per_m_K": 1.7, "conductivity_by_axis_within_one_100_nm_grain_W_per_m_K": {"a": 2.2, "b": 2.2, "c": 0.66}, "frequency_below_which_heat_is_carried_in_100_nm_grains_cm-1": {"50%": 47, "90%": 138}, "percent_of_heat_by_the_lowest_three_branches_in_100_nm_grains": 89, "lattice_thermal_diffusivity_mm2_per_s": 0.88, "isochoric_heat_capacity_MJ_per_m3_K": 2.35, "heat_carriers": {"median_free_path_nm": 23, "median_speed_km_per_s": 2.8, "median_lifetime_ps": 5.9, "percent_of_heat_capacity_that_carries_half_the_heat": 0.66}, "heat_carriers_along_the_best_direction": {"median_speed_km_per_s": 2.3, "median_lifetime_ps": 5.7, "percent_of_heat_capacity_that_carries_half_the_heat": 0.59}, "heat_carriers_along_the_worst_direction": {"median_speed_km_per_s": 2.0, "median_lifetime_ps": 24, "percent_of_heat_capacity_that_carries_half_the_heat": 0.06}, "frequency_below_which_heat_is_carried_cm-1": {"50%": 47, "90%": 86}, "percent_of_heat_by_frequency_cm-1": {"0 to 20": 15, "20 to 40": 22, "40 to 60": 38, "60 to 80": 13, "80 to 100": 4, "100 to 120": 0, "120 to 140": 0, "140 to 160": 1, "160 to 180": 1, "180 to 200": 1, "over 200": 5}, "percent_of_heat_by_branch": {"1": 29, "2": 25, "3": 37, "4": 0, "5": 0, "6": 0, "7 to 45": 8}, "modes_that_carry_the_most_heat": [{"branch": 3, "at": "q = (0, 0, 1/3)", "equivalent_wavevectors": 2, "frequency_cm-1": 15, "speed_km_per_s": 3.3, "lifetime_ps": 120, "percent_of_heat": 4.2}, {"branch": 1, "at": "q = (0, 1/7, 1/3)", "equivalent_wavevectors": 6, "frequency_cm-1": 20, "speed_km_per_s": 2.6, "lifetime_ps": 26, "percent_of_heat": 3.9}, {"branch": 1, "at": "q = (1/7, 0, 1/3)", "equivalent_wavevectors": 6, "frequency_cm-1": 20, "speed_km_per_s": 2.6, "lifetime_ps": 23, "percent_of_heat": 3.5}, {"branch": 3, "at": "q = (1/7, 0, 0)", "equivalent_wavevectors": 6, "frequency_cm-1": 46, "speed_km_per_s": 4.6, "lifetime_ps": 5.7, "percent_of_heat": 3.3}, {"branch": 1, "at": "q = (1/7, 0, 0)", "equivalent_wavevectors": 6, "frequency_cm-1": 14, "speed_km_per_s": 2.3, "lifetime_ps": 22, "percent_of_heat": 3.1}, {"branch": 3, "at": "q = (0, 1/7, 1/3)", "equivalent_wavevectors": 6, "frequency_cm-1": 46, "speed_km_per_s": 4.6, "lifetime_ps": 5.8, "percent_of_heat": 2.8}, {"branch": 3, "at": "q = (1/7, 0, 1/3)", "equivalent_wavevectors": 6, "frequency_cm-1": 46, "speed_km_per_s": 4.5, "lifetime_ps": 5.7, "percent_of_heat": 2.8}, {"branch": 3, "at": "q = (0, 1/7, 2/3)", "equivalent_wavevectors": 6, "frequency_cm-1": 47, "speed_km_per_s": 4.5, "lifetime_ps": 6.6, "percent_of_heat": 2.3}], "heat_capacity_weighted_anharmonic_linewidth_percent_of_frequency": 7.5, "that_linewidth_without_four_phonon_scattering_percent": 3.9, "cubic_forces_at_classical_thermal_displacements_percent_of_harmonic": 27, "four_phonon_percent_of_heat_carrying_phonons_scattering": 10, "tunnelling_percent_of_conductivity": 14}, "ground_state": {"method": "r²SCAN+rVV10", "program": "dft", "energy_above_hull_meV_per_atom": 25, "magnetic_order": "none"}, "notes_on_the_results": {"notes": ["In r²SCAN+rVV10 the crystal has no gap, or one of under 0.1 eV. Heat that electrons carry, which is most of a good metal's, is left out, and so is their scattering of phonons. In our test, InAs, InSb and black phosphorus, whose calculated gaps are under 0.1 eV, came within 13% of their measured conductivities. Cu, TiC and θ-TaN came within 15% of the lattice's part in published calculations that have that scattering, but W was 4 times as high. Al was about 2 to 3.5 times as high as published even without it. TiN, HfN, TaC and NbC, which were checked for their high values, were 4 to 9 times as high as published lattice parts.", "The conductivity would be 12% higher without four-phonon scattering, and 2% lower in the relaxation-time approximation.", "Our own correction for the longest sound waves, which phono3py's mesh samples poorly, gives 11% of the conductivity.", "The grains' walls are taken to scatter every phonon. The conductivity in grains includes 0.29 W/(m K) of tunnelling, which was calculated again with the walls' scattering added to the modes' widths. The values by axis within one grain include tunnelling.", "Tunnelling isn't calculated again for the mean values without four-phonon scattering and with one isotope of each element, but is held at 0.29 W/(m K).", "By the fitted force constants, the lowest optical mode at Γ is 109 cm⁻¹, moving the atoms mostly perpendicular to c, with 88% of its kinetic energy on Na (88% on Na2) and 12% on O; and the lowest mode of the waves that double the cell, at q = (0, 0, 3/2), is 9 cm⁻¹, moving the atoms mostly perpendicular to c, with 46% of its kinetic energy on U, 35% on Na (26% on Na2) and 19% on O. Under 40 cm⁻¹ the fit can be off by tens of cm⁻¹, and can hide a weak instability. A mode can be low because its atoms are heavy, so these shares needn't show which atom is held most loosely.", "At 600 K its phonons are strongly damped. Heat then also shifts their frequencies, which is left out, and can change the value by a third or more.", "In its harmonic spectrum, by frozen waves, a mode at Γ or on the zone's boundary is too soft, beside the calculation's noise, to be sure of its frequency or that it's real.", "The remaining notes are on the crystal's structure and ground state.", "r²SCAN puts the filled 5f levels of uranium too high and the empty ones too low, which can close a gap. Such salts are usually insulators, so the real crystal may well have a gap.", "Spin–orbit coupling takes the ground state's density of states at the Fermi level from 0.14 to 0.18 per eV per atom."]}, "run_times": {"this_property": ["Drawing of randomly displaced supercells: 2 s on 4 vCPUs (Intel Xeon).", "r²SCAN+rVV10 single point, 96 runs: from 25 s (75 atoms, 15 k-points) to 3.2 min (75 atoms, 48 k-points) on 16 vCPUs, summing to 95 min.", "phono3py and FourPhonon, phonon Boltzmann transport with three-phonon scattering and randomly sampled four-phonon processes, after a fit of force constants to given forces (15 atoms, 441 three-phonon q-points): 4.7 min on 16 vCPUs (AMD EPYC).", "Together these used 27 vCPU-hours."]}}